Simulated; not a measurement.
{"formula": "CdZn3S4", "space_group": "P-43m", "property": "point defect", "of": {"defect": "Li on Zn's site"}, "method": {"name": "HSE06 supercell at one k-point, with the atoms held where r²SCAN left them after a search in PBEsol, and corrected for its size", "program": "VASP 6.6.1, with our DFT code for the band gap and the permittivities, and pydefect 0.10.1 for the correction", "known_error": "Only two deep acceptors' levels were checked, which were 0.06 and 0.13 eV deeper than measured; it binds localised holes less deeply than our study in r²SCAN, by up to 2 eV in the widest gaps."}, "notes": ["Charges from +1 to −1 were calculated, in a supercell of 48 atoms whose images lie 9.5 Å apart. There, at one mean-value k-point, away from Γ, VASP relaxed nine defect structures with PBEsol, and then, with r²SCAN, the best at each charge that the defect held. A relaxation stops, often at its first step in the second functional, once it is predicted to gain under 4 meV more in the first or 8 meV in the second, and that gain is counted. One that runs out of steps may have up to 50 meV left. The size correction (after Kumagai and Oba) uses a static permittivity of 8.8.", "This Li has no valence electron left to give once the defect's charge is −1, so at +1 the further holes are on the host's atoms. Only the nearest neighbours are listed, so longer bonds may be left out.", "The remaining notes are on the crystal's structure and ground state.", "The gap in r²SCAN is typically 20 to 30% too narrow, by our tests."], "caution": "Some of these results are doubtful; see the notes after them.", "values": {"host_band_gap_eV": 2.94, "stable_charges": [1, -1], "further_charges_may_be_stable": true, "transition_levels": [{"charges": "+1/-1", "above_valence_band_eV": 0.18, "below_conduction_band_eV": 2.76}]}, "structure": {"cell": {"a": 5.511}, "sites": [["Cd", "1a", 0, 0, 0], ["Zn", "3c", 0, 0.5, 0.5], ["S", "4e", 0.2625, 0.2625, 0.2625]], "relaxed_in": "r²SCAN", "starting_structure": "a calculated one from the Materials Project"}, "ground_state": {"method": "r²SCAN", "program": "our DFT code", "energy_above_hull_meV_per_atom": 18, "magnetic_order": "none"}, "notes_on_the_results": {"notes": ["VASP then ran HSE06 on four of the defect's structures and on the perfect cell, with the atoms held. Those are the states that were stable in r²SCAN or might become so, and the hybrid hasn't tested any other charge. The valence-band top is the perfect cell's highest level, moved by r²SCAN's step from its k-point to the true top, and the gap of 2.9 eV is HSE06's by our DFT code.", "As the Fermi level rises through the gap, the defect's charge goes from +1 to −1. (+1/−1) lies 0.18 eV above the valence-band top and 2.76 eV below the conduction-band bottom. It takes more than one electron at once (negative U), and there the charge 0 lies 0.16 eV higher.", "Counting from the valence-band top, the study from r²SCAN's energies, in the same gap, has (0/−1) at 0.26 eV. That study's energy at a charge of 0 isn't plain r²SCAN's, whose self-interaction tends to spread a carrier. The trapped hole's energy is taken from its orbital, as calculated in the same structure without that carrier.", "At a charge of −1, it has 4 S at 2.40 Å, where Zn had 4 S at 2.35 Å. At a charge of +1, it has 4 S at 2.27 to 2.42 Å, where Zn had 4 S at 2.35 Å, and lies 0.5 Å off the site, and 2 S atoms have moved 0.8 Å off their sites, and two S have formed a bond of 2.14 Å.", "No starting structure put a second hole into the first one's distortion, so a state with two may lie lower than any here, which would deepen its level or add one.", "HSE06 often makes so wide a gap too narrow, by a few tenths of an eV or, in the widest, by over 2 eV, so levels may lie further from one edge or both than is given, and one just inside the true gap may be missed."]}, "run_times": {"this_property": ["Our DFT code, r²SCAN single point (8 atoms, 54 k-points): 9 s on 4 vCPUs (Intel Xeon).", "Our DFT code, HSE06 single point with band energies (8 atoms, 54 k-points, bands at 1 k-point): 18 s on 16 vCPUs (AMD EPYC).", "Our DFT code, r²SCAN single point with band energies (8 atoms, 108 k-points, bands at 4 k-points): 9 s on 4 vCPUs (AMD EPYC).", "Our DFT code, r²SCAN DFPT Γ-point phonons, permittivity and Born charges with their ground state (8 atoms, 5×5×5 k-mesh, further k-points of its own for the field's response): 16 s on 16 vCPUs (AMD EPYC).", "pydefect, finite-size charge corrections, 16 runs: 2 to 3 s each on 4 vCPUs (AMD EPYC), summing to 36 s.", "Its runs, timed or not, include those on the perfect crystal, and the semilocal search for the defect's structures."]}}